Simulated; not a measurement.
{"formula": "Ca2TaMoO6", "space_group": "C2/m", "property": "effective masses", "method": {"name": "r²SCAN+U without spin–orbit coupling or phonons, as the bare bands' conductivity masses, averaged over each edge's carriers at 300 K", "program": "The DFT code and BoltzTraP2 26.3.1"}, "notes": ["A carrier's mass is the harmonic mean over directions.", "The distance to the next band is the least at one k-point, among the states within 0.1 eV of the edge.", "The masses are averaged over magnetic domains.", "Spin–orbit coupling on its heavy atoms can change the masses markedly.", "The moments are held in their order, which a real crystal may have lost at 300 K. Another order, even of nearly the same energy, can halve or double a heavy mass.", "These masses can depend strongly on the U, and with the same U two codes differed by a quarter in one of our tests. Real carriers in such a crystal may hop as small polarons, which are left out.", "The remaining notes are on the crystal's structure and ground state.", "The gap in r²SCAN+U may be too narrow, but a U on Mo or W can also open a gap in a crystal that is really a metal.", "r²SCAN+U can choose the wrong magnetic order, or give one to a crystal that really has none."], "caution": "Some of these results are doubtful; see the notes after them.", "structure": {"cell": {"a": 9.623, "b": 5.62, "c": 5.602, "beta": 125.07}, "sites": [["Ca", "4i", 0.2506, 0, 0.7721], ["Ta", "2a", 0, 0, 0], ["Mo", "2d", 0, 0.5, 0.5], ["O", "4i", 0.2396, 0, 0.3476], ["O", "8j", 0.0605, 0.2446, 0.8203]], "relaxed_in": "r²SCAN+U (U = 2.7 eV on Mo)", "starting_structure": "a calculated one from the Alexandria database"}, "values": {"electron_mass_mₑ": 0.9, "electron_masses_by_direction_mₑ": {"normal to the bc plane": 0.65, "along b": 1.1, "along c": 1.1}, "electron_density_of_states_mass_mₑ": 2.0, "effective_density_of_conduction_states_at_300_K_per_cm3": 7e+19, "distance_to_the_next_conduction_band_of_its_spin_eV": 0.08, "hole_mass_mₑ": 4.2, "hole_masses_by_direction_mₑ": {"at 12° from the normal to the bc plane": 2.5, "along b": 6.2, "at 12° from c": 6.8}, "hole_density_of_states_mass_mₑ": 6.2, "effective_density_of_valence_states_at_300_K_per_cm3": 3.9e+20, "distance_to_the_next_valence_band_of_its_spin_eV": 0.12}, "ground_state": {"method": "r²SCAN+U", "program": "dft", "energy_above_hull_meV_per_atom": 0, "magnetic_order": "antiferromagnetic"}, "notes_on_the_results": {"notes": ["The magnetic cell is twice as large as the crystal's primitive cell. That folds the bands, so the next band can be the same one, brought from another wavevector."], "on_the_method": {"known_error": "We have no test on magnets or on bands as narrow as its holes', whose masses depend strongly on the functional and the U, and whose real carriers often hop as small polarons."}}, "run_times": {"this_property": ["r²SCAN+U single point with band energies, 5 runs (20 atoms, 192 k-points, spin-polarised): from 37 s (bands at 110 k-points) to 71 s (bands at 300 k-points) on 16 vCPUs (AMD EPYC), summing to 4.3 min.", "BoltzTraP2, band interpolation and Boltzmann transport (20 atoms, 12 bands, 635 irreducible k-points): 10 s on 4 vCPUs (Intel Xeon).", "Together these used 69 vCPU-minutes."]}}